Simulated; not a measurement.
{"formula": "Cs2RbCo(CN)6", "space_group": "P2_1/c", "property": "refractive index and optical absorption", "method": {"name": "r²SCAN by independent particles, moved to HSE06's gap, without excitons, local fields, phonons or spin–orbit coupling", "program": "dft"}, "notes": ["The onsets share the error of HSE06's gap. In our tests on eight compounds of Cr, Fe, Co or Ni without moments, HSE06's gap was always wider than the measured one, by 0.5 to 2.3 eV, about as much as it lay above plain r²SCAN's.", "Coordinates of k are in the reciprocal axes of the conventional cell.", "The remaining notes are on the crystal's structure and ground state.", "The gap in r²SCAN is typically 20 to 30% too narrow, by our tests.", "r²SCAN puts the magnetic metals Cr, Fe and Co too low in energy beside many of their compounds, so this crystal's energy above the hull may be too high."], "caution": "Some of these results are doubtful; see the notes after them.", "structure": {"cell": {"a": 7.75, "b": 8.274, "c": 13.471, "beta": 124.13}, "sites": [["Cs", "4e", 0.2209, 0.0738, 0.7466], ["Rb", "2a", 0, 0, 0], ["Co", "2d", 0.5, 0, 0.5], ["C", "4e", 0.2681, 0.1208, 0.4657], ["C", "4e", 0.3377, 0.6888, 0.9532], ["C", "4e", 0.4233, 0.0296, 0.3424], ["N", "4e", 0.121, 0.1935, 0.442], ["N", "4e", 0.2343, 0.6957, 0.4234], ["N", "4e", 0.377, 0.0516, 0.245]], "relaxed_in": "r²SCAN", "starting_structure": "a calculated one from the Open Quantum Materials Database"}, "values": {"refractive_index_at_long_wavelengths": 1.56, "electronic_permittivity": 2.44, "refractive_index_at_589_nm": 1.58, "birefringence_at_long_wavelengths": 0.008, "birefringence_at_589_nm": 0.008, "abbe_number": 53, "onset_of_direct_absorption_at_1_per_μm_eV": 6.98, "onset_above_band_gap_eV": 0.06, "onset_of_direct_absorption_at_10_per_μm_eV": 7.79, "direct_absorption_at_589_nm_per_μm": 0, "efficiency_of_an_ideal_solar_cell_0.5_μm_thick_by_direct_absorption_percent": 0.0}, "ground_state": {"method": "r²SCAN", "program": "dft", "energy_above_hull_meV_per_atom": 26, "magnetic_order": "none"}, "notes_on_the_results": {"notes": ["The shift to HSE06's gap, of 2.03 eV, is probably set by d or f levels. It would then be false for the other transitions, and this spectrum far from the real one.", "Every transition is moved up by 2.03 eV, which makes the least direct gap 6.93 eV, as in HSE06. That is also its band gap.", "The transition across r²SCAN's least direct gap, at the zone-boundary point k = (0.5, 0.5, −0.5), is forbidden or nearly so: its Kane energy 2|p|²/m is under 0.01 eV. The first transition at that point whose mean Kane energy is 1 eV or more lies 0.87 eV higher.", "The polarisations' onsets lie close together: their spread, from where one reaches 1 per μm to where all do, is 0.04 eV.", "Up to 14 eV, the mean ε₂, smoothed, has 6 peaks, of which the lowest in energy and the most prominent are 4.9 at 7.9 eV, 5.8 at 9.2 eV, 3.9 at 10.7 eV and 2.7 at 13.1 eV.", "If this gap lies between the filled and the empty d levels of Co, HSE06 may overstate it, since in pyrite it sets such levels over 1 eV farther apart than GW does (Zhang and Jiang, 2021, Front. Chem. 9, 747972). The onsets would then be too high, and the index too low."], "on_the_method": {"known_error": "In our test on pyrite, in which so large a shift was set by d levels, this method put the edge of absorption over 1 eV too high."}}, "run_times": {"this_property": ["HSE06 single point with band energies (32 atoms, 8 k-points, bands at 4 k-points): 39 s on 32 vCPUs (AMD EPYC).", "r²SCAN single point with independent-particle optics, 2 runs (32 atoms, 24 k-points): 19 s (1 k-point for the optics, 87 empty bands) and 6.4 min (143 empty bands) on 16 vCPUs (AMD EPYC).", "Together these used 2.1 vCPU-hours."]}}